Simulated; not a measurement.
{"formula": "Na6PbBr8", "space_group": "Fm-3m", "property": "relaxed structure and formation energy", "method": {"name": "r²SCAN+rVV10", "program": "dft"}, "notes": ["A learned potential took the relaxation's first steps, and DFT finished it. No distortion of lower symmetry was looked for, except any that an order of spins or orbitals brings, so the crystal may be unstable against one.", "The values with spin–orbit coupling rest on a further run, with no atom moved. All the others leave it out. In our tests on four compounds of Pb, formation energies lay 0.12 eV per atom below measured enthalpies on average without the coupling, and 0.03 below with it.", "The hull is built from a list of measured and predicted phases of these elements, in the same method. Most of those were relaxed by a learned potential and then loosely by DFT, which in a few left the potential's cell as it was.", "Without spin–orbit coupling, which lowers free atoms of Tl, Pb, Bi and Po, the cohesive energy is too high.", "A label such as Br1 counts that element's sites, in the structure's order.", "The formation energy is relative to bcc Na, fcc Pb and solid Br₂.", "Our list of phases has no other structure of this formula, so none was compared.", "Without spin–orbit coupling, the gap in r²SCAN+rVV10 of a halide of Tl or Pb is typically about 10% too narrow.", "With spin–orbit coupling a gap in r²SCAN+rVV10 is usually too narrow, so it needn't be nearer the real one than the gap without."], "values": {"formation_energy_eV_per_atom": -1.638, "energy_above_hull_meV_per_atom": 13, "cohesive_energy_eV_per_atom": 3.09, "band_gap_eV": 4.07, "gap_is_direct": false, "least_direct_gap_eV": 4.26, "density_g_per_cm3": 3.92, "volume_Å3_per_atom": 27.82, "magnetic_order": "none", "formation_energy_with_spin_orbit_eV_per_atom": -1.617, "band_gap_with_spin_orbit_eV": 3.35, "least_direct_gap_with_spin_orbit_eV": 3.68, "dimensions_of_bonding": 3, "is_polar": false, "nearest_neighbours_Å": {"Na–Br": 2.97, "Pb–Br": 3.01}, "neighbours": {"Na": "6 Br at 2.97 Å [NaBr₆ octahedron]", "Pb": "6 Br at 3.01 Å [PbBr₆ octahedron]", "Br1": "6 Na at 2.97 Å", "Br2": "4 Na at 2.97 Å and 1 Pb at 3.01 Å"}, "lowest_mixture_of_other_formulas": [{"formula": "NaBr", "space_group": "Fm-3m", "share_of_atoms": 0.8, "formation_energy_eV_per_atom": -1.8, "structure_is_from": "the Materials Project"}, {"formula": "PbBr2", "space_group": "Pnma", "share_of_atoms": 0.2, "formation_energy_eV_per_atom": -1.055, "structure_is_from": "the Materials Project"}], "energy_above_that_mixture_meV_per_atom": 13}, "structure": {"cell": {"a": 11.863}, "sites": [["Na", "24d", 0, 0.25, 0.25], ["Pb", "4a", 0, 0, 0], ["Br", "8c", 0.25, 0.25, 0.25], ["Br", "24e", 0.2538, 0, 0]], "relaxed_in": "r²SCAN+rVV10", "before_relaxation": {"source": "a calculated one from the Alexandria database", "space_group": "Fm-3m", "cell": {"a": 12.166}, "sites": [["Na", "24d", 0, 0.25, 0.25], ["Pb", "4a", 0, 0, 0], ["Br", "8c", 0.25, 0.25, 0.25], ["Br", "24e", 0.2498, 0, 0]]}}, "notes_on_the_results": {"notes": ["Through its 6 Br, Na shares edges with 8 Na and 2 Pb, and corners with 6 Na (Na–Br–Na 178 to 180°). Through its 6 Br, Pb shares edges with 12 Na.", "The relaxed crystal is itself among the listed phases, one from Alexandria.", "No moments survive from a start with parallel spins.", "The band gap is indirect, from X to L. The least direct gap lies at L."], "on_the_method": {"known_error": "On compounds with a large volume per atom in our tests, it missed measured formation enthalpies by 0.06 eV per atom and volumes by 1.7% on average. Its competing phases and elements may have used any of our builds. Put on one zero, their energies agreed within 0.13 meV per atom in nine of ten, but about one magnetic run in fifty ended in another state."}}, "run_times": {"relaxation_and_ground_state": ["The learned potential PET-MAD, first guess at the structure, which DFT may not use (15 atoms): 14 s on 4 vCPUs (AMD EPYC).", "r²SCAN+rVV10 single point, 3 runs (15 atoms): from 4 s (16 k-points) to 12 s (5×5×5 k-mesh) on 4 vCPUs (AMD EPYC), summing to 22 s.", "r²SCAN+rVV10 relaxation (15 atoms, 3×3×3 k-mesh, 5 steps): 14 s on 4 vCPUs (AMD EPYC).", "r²SCAN+rVV10 single point with band energies, 3 runs (15 atoms, 3×3×3 k-mesh): from 7 s (bands at 22 k-points) to 16 s (bands at 15 k-points) on 4 vCPUs (AMD EPYC), summing to 33 s.", "r²SCAN+rVV10+SOC single point with band energies, 2 runs (15 atoms, 16 k-points): 6 s (with a search for the band edges over many further k-points) and 9 s (bands at 9 k-points) on 16 vCPUs (AMD EPYC).", "Together these used 9.5 vCPU-minutes."]}}